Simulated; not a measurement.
{"formula": "La5AgTe4", "space_group": "Immm", "property": "orbital make-up of the electronic states", "method": {"name": "r²SCAN+rVV10, with Löwdin's projections of the states", "program": "our DFT code", "known_error": "In our tests on 61 crystals, our DFT code and VASP agreed within 0.05 eV on a centre and 1 point on a share nine times in ten, but another choice of orbitals often changes a share by 10 to 60% of itself, and typically moves a centre by 0.1 eV, or by 0.3 for an early metal's d and 0.7 for a metal's p."}, "notes": ["Our DFT code projects the states on free atoms' orbitals, made orthogonal by Löwdin's method, and our own script averages over energy, so counts and shares are approximate.", "A shell's centre is the mean energy of the middle 80% of its filled states, over all its element's atoms, and its marks are the means around their 10% and 90% points. Its count includes its share of the bonds, so a formally empty shell has one too.", "Energies are from the Fermi level, and states are counted down to −12 eV, or −17 for La 5d, Te 5s and Te 5p. A shell may have gaps between its marks, so its centre is a mean and needn't be a level. Weight in a distant band can pull a mark far out, and the centre too.", "Densities of states are of both spins, and are converged to about 5%, except beside narrow peaks and in dips. Those at the Fermi level are averaged over about 0.1 eV, so beside a steep edge they take in its tail.", "The rest of the states lies in shells that aren't named, such as most elements' outer s, or in no orbital, as between the atoms. Most metals' empty p shells aren't projected on, so their neighbours' counts and shares take in part of that weight.", "The d shell of La is wide enough to take in part of the neighbours' states, so its weight in the filled states and at the Fermi level can be too high.", "The f shell of La is empty in the free atom, so its count is mixed in from other states, and its weight in the filled states and at the Fermi level depends much on the projection.", "These states are calculated without spin–orbit coupling, which would split Te 5p."], "structure": {"cell": {"a": 4.481, "b": 6.468, "c": 22.946}, "sites": [["Ag", "2a", 0, 0, 0], ["La", "2d", 0.5, 0, 0.5], ["La", "4j", 0.5, 0, 0.0948], ["La", "4j", 0.5, 0, 0.3001], ["Te", "4i", 0, 0, 0.1979], ["Te", "4i", 0, 0, 0.3992]], "relaxed_in": "r²SCAN+rVV10", "starting_structure": "a calculated one from the Alexandria database"}, "values": {"filled_shells": {"Ag 4d": {"electrons_per_atom": 9.7, "centre_eV": -5.08, "lower_mark_eV": -5.2, "upper_mark_eV": -4.9}, "La 5d": {"electrons_per_atom": 2.2, "centre_eV": -2.48, "lower_mark_eV": null, "upper_mark_eV": -0.2}, "La 4f": {"electrons_per_atom": 0.2, "centre_eV": -2.15, "lower_mark_eV": -4.4, "upper_mark_eV": -0.1}, "Te 5s": {"electrons_per_atom": 1.6, "centre_eV": -12.08, "lower_mark_eV": -12.3, "upper_mark_eV": -11.8}, "Te 5p": {"electrons_per_atom": 4.3, "centre_eV": -3.82, "lower_mark_eV": -4.7, "upper_mark_eV": -3.1}}, "states_at_the_fermi_level_per_eV_per_atom": 0.64, "mean_states_per_eV_per_atom_in_ranges_from_the_fermi_level": {"−1.5 to 0 eV": 0.4, "−0.3 to 0 eV": 0.95, "0 to 0.3 eV": 0.63, "0 to 1.5 eV": 1.74}, "shares_at_the_fermi_level_percent": {"La 5d": 72, "La 4f": 10, "Te 5p": 4, "Ag 4d": 1, "the rest": 13}, "states_at_the_fermi_level_per_eV_per_atom_of_its_element": {"Ag 4d": 0.064, "La 5d": 0.91, "La 4f": 0.13, "Te 5s": 0.006, "Te 5p": 0.067}}, "ground_state": {"method": "r²SCAN+rVV10", "program": "our DFT code", "energy_above_hull_meV_per_atom": 31, "magnetic_order": "none"}, "notes_on_the_results": {"notes": ["Part of La 5d lies far down, among the s bands, which pull its lower mark down to −7.2 eV, so that isn't given as a value.", "Within 1.5 eV of the Fermi level the density of states, per eV and atom and averaged over about 0.1 eV, is highest (7.70) at the upper end of that range. Unaveraged, it is under 0.002, as in a gap or a very light band, from about −2.17 to −1.17 eV."]}, "run_times": {"this_property": ["Our DFT code, r²SCAN+rVV10 single point with density of states (10 atoms, 8×8×8 k-mesh, 15×15×15 k-mesh for the density of states): 99 s on 16 vCPUs (AMD EPYC)."]}}